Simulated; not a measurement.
{"film": "amorphous MgSiO₃", "guest": "Mo", "charge": "0", "method": "Plane-wave PAW DFT in our DFT code, at Γ, in fixed periodic cells with one added atom of the guest. Many starts were proposed by a learned potential, and r²SCAN found every structure here, with a cutoff of 330 eV, coarse grids and a held total spin. Energies are single points at those structures, with a free spin and the program's search for lower electronic states, in r²SCAN, r²SCAN+rVV10 and PBEsol at 570 eV, and in HSE06 and DD-PBE0 at 510 eV. (The cutoffs are smooth, and the program's warnings quote their upper ends, 10% higher.) Another method may prefer another site, spin or path than r²SCAN's. DD-PBE0 is PBE0 with 1/ε∞ of exact exchange, here 0.4. A full shell with a wide gap was tested for a magnetic state only in r²SCAN. There is no spin–orbit coupling, and no thermal or zero-point term. A cell's highest filled and lowest empty Kohn–Sham levels are given where they lie at the guest, shifted for its images, which can put them outside the gap.", "cells": "The film is modelled by 5 periodic cells, with no surface, which were chosen from 8 for a low energy and a wide gap. They were quenched from the melt, with springs to keep hot anions from pairing: 5 by the learned potential NEP89, under 1 GPa, at a median of about 9 K/ps. The learned potential PET-MAD-S 1.6 then annealed each briefly and kept whichever of 210 or more local disturbances lowered it, and r²SCAN+rVV10 relaxed it to zero stress. This record uses 2 of them.", "check_against_measurements": "This film and charge haven't been checked. In the method's main check, which it missed, singly charged ions' barriers in SiO₂ and As₂Se₃ were about a quarter too low. Six looser comparisons were from 56% too low to 31% too high, and four disputed or doubtful measurements were missed by factors of 2 to 9.", "known_errors": "Cells' barriers scatter by a median 21% of their mean. A missed chain leaves a barrier too high, and a missed site too low. Searched twice as hard from another seed, 11 barriers under 2.8 eV moved by a mean of 7% (37% at worst). Higher ones are usually too high: 11 moved by a mean of 12% (39% at worst), mostly downwards. The RPA, at r²SCAN's structures, differed from 113 full shells' barriers by a mean of 4%, and VASP's r²SCAN from 14 barriers by 1%. In cells four times as large, 9 barriers at charge +1 moved by a mean of 1.4%, and 3 other saddles weren't found again. Real films have rarer and deeper traps, and other defects, than a few small cells do.", "film_alone": {"atoms_in_a_cell": {"Mg": 22, "O": 66, "Si": 22}, "density_g_per_cm3": 2.81, "r²SCAN_permittivity_at_Γ_as_a_median_of_three_cells": {"static": 7.14, "optical": 2.53}, "gap_at_Γ_eV": {"r²SCAN": 4.49, "r²SCAN+rVV10": 4.39, "PBEsol": 3.8, "HSE06": 5.57, "DD-PBE0": 7.84}}, "definitions": "A cell's barrier is the highest top on the lowest chain of hops found that takes the guest from its lowest site to a site at least 10 Å away, and counts from the lowest site. The search, in r²SCAN, pulled the guest from the low sites in many directions, ran elastic bands between some of them, converged the saddles that mattered, and relaxed to both sides of each. The other methods were run only at the first site and r²SCAN's one or two highest tops, so they can miss their own highest. It's that atom's own barrier, with no field and no other defect. The charge is the whole cell's, and the barrier has no correction for its images. The film's strain energy is that of its atoms as they stand, with the guest taken away, over the untouched film. Its lasting change compares the last site with the first, each emptied and relaxed. Two of the film's atoms count as bonded up to 0.33 Å over their covalent radii's sum, unless both are Si, Ge, B or P and they share two or more N, O or C neighbours. A bond is listed as broken or made only if their distance also changes by over 0.5 Å, and a metal's contacts with metals, Si or Ge aren't listed.", "this_charge's_mean_energy_over_the_stablest_at_mid-gap_eV": {"r²SCAN": 1.83, "HSE06": 2.56}, "methods_spread_percent_of_r²SCAN's": 18, "methods_agree_on_the_cells'_order": true, "rates": {"about": "log₁₀ of the rate a second of such a move, from each method's mean barrier, with an assumed prefactor of 10¹³ a second, no field, and the film and the charge unchanged. An error of 0.2 eV is 1.5 powers of ten at 400 °C.", "100 °C": {"r²SCAN": -26.4, "r²SCAN+rVV10": -26.3, "PBEsol": -21.3, "HSE06": -26.7, "DD-PBE0": -28.6, "r²SCAN's_slowest_and_fastest_cells": [-29.4, -23.4]}, "400 °C": {"r²SCAN": -8.9, "r²SCAN+rVV10": -8.8, "PBEsol": -6.0, "HSE06": -9.0, "DD-PBE0": -10.1, "r²SCAN's_slowest_and_fastest_cells": [-10.5, -7.2]}}, "by_cell": {"cell 1": {"search": "18 paths that a learned potential proposed, 456 pulls and 11 bands met 199 sites and 68 converged saddles, in 18,968 force calls, of which the last 4,785 gained little or nothing. It had gone on from a lower site that was found after it first ended.", "r²SCAN": {"lowest_site": {"film's_bonds_changed": {"broken": {"Mg–O": 2}, "made": {"Mg–O": 3}}, "neighbours_Å": "O 2.16, O 2.25, O 2.38, Mg 2.80, Mg 3.49", "guest's_Bader_charge_e": 0.18, "cell's_moment_μB": 4.0, "guest's_Hirshfeld_moment_μB": 3.51, "highest_filled_level": {"over_the_film's_valence_edge_eV": 2.97, "share_on_the_guest": 0.36}, "film's_strain_energy_eV": 1.68, "atoms_within_3.6_Å_of_the_guest_xyz": "O -1.47 -0.18 -1.57; O 1.91 0.94 0.74; O 0.98 -1.94 0.98; Mg -1.18 2.52 0.30; Mg 0.24 -0.15 -3.12; Mg 3.14 0.07 -0.60; Mg 0.26 -1.89 2.72; O 2.25 -0.19 -2.45; Si 1.80 2.44 1.43; O 0.28 2.94 1.60; O 1.04 -0.12 3.21; Si -2.45 1.06 -2.11; Mg -2.66 -0.33 2.24; O -1.75 -2.03 2.30; Si 1.96 -2.95 0.26; O -1.35 -3.13 -1.14"}, "highest_top": {"distance_from_the_lowest_site_Å": 7.6, "film's_bonds_changed_since_then": {"broken": {"Mg–O": 5}, "made": {"Mg–O": 4}}, "neighbours_Å": "O 2.12, O 2.14, Si 2.30, O 2.33, O 2.56, Mg 2.72", "guest's_Bader_charge_e": 0.57, "cell's_moment_μB": 4.0, "guest's_Hirshfeld_moment_μB": 3.12, "highest_filled_level": {"over_the_film's_valence_edge_eV": 2.45, "share_on_the_guest": 0.65}, "lowest_empty_level": {"over_the_film's_valence_edge_eV": 3.93, "share_on_the_guest": 0.59}, "film's_strain_energy_eV": 4.42, "atoms_within_3.6_Å_of_the_guest_xyz": "O -1.65 -1.11 0.73; O 1.35 0.37 -1.62; Si -1.66 -1.03 -1.21; O 2.09 0.37 0.95; O -1.28 1.29 1.80; Si 2.63 0.01 -0.56; Mg 0.82 1.42 2.17; Si -1.66 -0.27 2.14; O -0.18 -0.59 2.84; Si 0.40 -0.11 -2.92; O -1.22 -0.53 -2.85; O -3.11 -0.18 -1.25; O -1.96 -2.59 -1.49; O 3.24 -1.41 -0.62"}, "hops": [{"top_eV": 2.05, "neighbours_at_the_top_Å": "O 2.09, O 2.56, O 2.70, Mg 2.73", "next_site_eV": 1.85, "neighbours_there_Å": "O 2.07, O 2.43, O 2.45, Mg 2.73", "guest_moves_Å": 3.1, "film's_largest_move_Å": 1.8, "lesser_sites_passed": 3}, {"top_eV": 2.31, "neighbours_at_the_top_Å": "O 2.35, O 2.46, Mg 2.61, O 2.66, O 2.69, O 2.77, Si 2.79", "next_site_eV": 0.51, "neighbours_there_Å": "O 2.19, O 2.24, O 2.35, Si 2.53, O 2.80", "guest_moves_Å": 3.4, "film's_largest_move_Å": 1.3, "lesser_sites_passed": 2}, {"top_eV": 1.9, "neighbours_at_the_top_Å": "O 2.25, O 2.36, O 2.50, O 2.54, Mg 3.05", "next_site_eV": 1.19, "neighbours_there_Å": "O 2.22, O 2.30, O 2.30, O 2.72, Mg 2.88", "guest_moves_Å": 1.3, "film's_largest_move_Å": 1.4}, {"top_eV": 1.57, "neighbours_at_the_top_Å": "O 2.33, O 2.38, O 2.77, Mg 2.81", "next_site_eV": 1.01, "neighbours_there_Å": "O 2.16, O 2.23, O 2.79, Mg 2.95", "guest_moves_Å": 2.1, "film's_largest_move_Å": 0.5}, {"top_eV": 3.14, "neighbours_at_the_top_Å": "O 2.12, O 2.14, Si 2.30, O 2.33, O 2.56, Mg 2.72", "next_site_eV": 0.84, "neighbours_there_Å": "O 2.09, O 2.28, Mg 2.87", "guest_moves_Å": 4.5, "film's_largest_move_Å": 0.6}, {"top_eV": 0.99, "top_is": "the highest point of a pull or a band, as no saddle converged", "neighbours_at_the_top_Å": "O 2.08, O 2.28, Mg 2.91", "next_site_eV": 0.45, "neighbours_there_Å": "O 2.08, O 2.25, Mg 2.93, Mg 3.13", "guest_moves_Å": 0.1, "film's_largest_move_Å": 1.3}], "film's_bonds_changed_at_the_end": {"broken": {"Mg–O": 2}, "made": {"Mg–O": 2}}, "lasting_change_in_the_film_eV": 0.37}}, "cell 2": {"search": "3 paths that a learned potential proposed, 247 pulls (18 of them drawing together atoms of the film that had lost a bond) and 11 bands met 151 sites and 30 converged saddles, in 10,674 force calls, of which the last 4,125 gained little or nothing.", "r²SCAN": {"lowest_site": {"film's_bonds_changed": {"broken": {"Mg–O": 13, "Si–O": 1}, "made": {"Mg–O": 12}}, "neighbours_Å": "O 2.17, O 2.17, Si 2.43, O 2.54", "guest's_Bader_charge_e": 0.95, "cell's_moment_μB": 4.0, "guest's_Hirshfeld_moment_μB": 3.48, "highest_filled_level": {"over_the_film's_valence_edge_eV": 2.3, "share_on_the_guest": 0.75}, "film's_strain_energy_eV": 4.44, "atoms_within_3.6_Å_of_the_guest_xyz": "O 1.38 0.73 -1.51; O -1.48 -0.21 1.58; Si 0.21 2.38 0.43; O 1.36 -2.09 -0.47; O -0.11 2.48 2.02; Si 2.96 0.81 -1.15; O 3.22 0.89 0.48; O -1.00 3.20 -0.50; Si 2.16 -1.82 -1.90; Si -2.53 -1.38 1.95; Mg -1.76 1.55 2.61; O -2.34 1.52 -2.19; O 1.26 -0.41 3.29; Mg 0.73 0.41 -3.45; O 1.08 -1.50 -3.04"}, "highest_top": {"distance_from_the_lowest_site_Å": 9.0, "film's_bonds_changed_since_then": {"broken": {"Mg–O": 7, "Si–O": 1}, "made": {"Mg–O": 5, "Si–O": 1}}, "neighbours_Å": "O 2.04, O 2.29, Si 2.34, O 2.50", "guest's_Bader_charge_e": 0.85, "cell's_moment_μB": 4.0, "guest's_Hirshfeld_moment_μB": 3.24, "highest_filled_level": {"over_the_film's_valence_edge_eV": 2.72, "share_on_the_guest": 0.67}, "film's_strain_energy_eV": 5.04, "atoms_within_3.6_Å_of_the_guest_xyz": "O 1.01 -1.76 -0.21; O 1.22 1.80 -0.71; Si 0.42 -0.42 2.26; O -1.00 -1.45 -1.78; O -0.84 0.69 2.41; Si -0.24 -2.53 -0.79; O 0.56 0.43 -2.94; Si 0.66 1.93 -2.28; O -0.93 2.23 -2.03; O -1.33 -3.05 0.36; Si -0.50 -0.82 -3.21; O 1.80 0.33 2.84; Si 2.02 2.83 0.29; O -1.96 2.85 0.46; O 0.15 -1.77 3.11"}, "hops": [{"top_eV": 1.23, "neighbours_at_the_top_Å": "O 2.11, O 2.64, Mg 3.00", "next_site_eV": 0.92, "neighbours_there_Å": "O 2.09, O 2.24, Mg 3.01", "guest_moves_Å": 2.2, "film's_largest_move_Å": 0.9, "lesser_sites_passed": 2}, {"top_eV": 1.53, "neighbours_at_the_top_Å": "O 2.12, O 2.68, O 2.71, Mg 2.75", "next_site_eV": 1.25, "neighbours_there_Å": "O 2.10, O 2.33, Mg 2.82", "guest_moves_Å": 2.3, "film's_largest_move_Å": 0.9, "lesser_sites_passed": 1}, {"top_eV": 1.8, "neighbours_at_the_top_Å": "O 2.06, O 2.67, Mg 2.79", "next_site_eV": 1.3, "neighbours_there_Å": "O 2.13, O 2.23, Mg 2.77", "guest_moves_Å": 1.5, "film's_largest_move_Å": 1.1, "lesser_sites_passed": 2}, {"top_eV": 2.01, "neighbours_at_the_top_Å": "O 2.16, O 2.59, Mg 2.83, Mg 3.13", "next_site_eV": 1.33, "neighbours_there_Å": "O 2.18, O 2.28, Mg 2.96", "guest_moves_Å": 1.4, "film's_largest_move_Å": 0.8, "lesser_sites_passed": 1}, {"top_eV": 2.53, "neighbours_at_the_top_Å": "O 2.21, O 2.24, O 2.46, Mg 2.74", "next_site_eV": 1.65, "neighbours_there_Å": "O 2.05, O 2.17, O 2.44, Si 2.45, Mg 2.89", "guest_moves_Å": 2.0, "film's_largest_move_Å": 1.1, "lesser_sites_passed": 1}, {"neighbours_at_the_top_Å": "O 2.04, O 2.29, Si 2.34, O 2.50", "next_site_eV": 0.89, "neighbours_there_Å": "O 2.00, O 2.27, O 2.47, Si 2.48", "guest_moves_Å": 2.6, "film's_largest_move_Å": 0.8}], "film's_bonds_changed_at_the_end": {"broken": {"Mg–O": 7, "Si–O": 1}, "made": {"Mg–O": 5, "Si–O": 1}}, "lasting_change_in_the_film_eV": -0.31}}}, "run_times": ["further relaxations at one charge, in r²SCAN at the searches' cutoff, in our DFT code, 2 runs (111 atoms): 160 to 172 s each on one H100.", "a stretch of the search for hops, in r²SCAN at the searches' cutoff, in our DFT code, 6 runs (111 atoms): 558 to 1,306 s each on one H100.", "searches for saddles and their ends with a learned potential, and not DFT, 6 runs (111 atoms): 433 to 864 s each on one shared H100.", "saddles from proposed paths, in r²SCAN at the searches' cutoff, in our DFT code, 3 runs (111 atoms): 164 to 401 s each on one H100.", "relaxations of the film with the guest taken out, in r²SCAN at the searches' cutoff, in our DFT code, 3 runs (110 atoms): 225 to 292 s each on 4 vCPUs (AMD EPYC 9755).", "single points in r²SCAN, with the search for lower states, in our DFT code, 9 runs (110 to 111 atoms): 43 to 930 s each on 8 vCPUs (AMD EPYC, AMD EPYC 9755, Intel Xeon).", "single points in r²SCAN, then r²SCAN+rVV10, then PBEsol, with the search for lower states, in our DFT code, 5 runs (111 atoms): 195 to 1,092 s each on 8 vCPUs (AMD EPYC, AMD EPYC 9755, Intel Xeon).", "single points in HSE06, then DD-PBE0, with the search for lower states, in our DFT code, 5 runs (111 atoms): 30 to 39 s each on one H100.", "bands that could complete a lower chain, in r²SCAN at the searches' cutoff, in our DFT code (111 atoms): 25 s on one H100."]}